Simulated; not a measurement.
{"formula": "Y3Al5O12", "space_group": "Ia-3d", "property": "a dopant's or impurity's charge states, levels and formation energy", "of": {"defect": "As on O's site"}, "series": ["Guests on O's site in Y3Al5O12 (Ia-3d)", "As on O's site in different crystals"], "results": {"r²SCAN": {"method": {"name": "r²SCAN supercell at one k-point, searched from several starting structures in PBEsol, corrected for its size, and set against HSE06's band edges, with the energies of the states that are stable or nearly so from a larger supercell of 160 atoms", "program": "VASP 6.6.1 for the supercells and the alignment of the band edges, and our DFT code for the host's permittivities, gap in HSE06 and competing phases, with our own scripts for the search, the relaxations and the size correction", "known_error": "As it's run here, 23 levels of single acceptors were 0.20 eV from measured ones on average, or 48% of their mean depth, and mostly too deep. It gave no value for 1 more, which may be the harder ones. The tests of the method as it's run here weren't blind: the calculation, and our rules for which values count, were refined after results on those cases had been seen, though nothing was fitted to them. With earlier builds and no larger supercell, a blind test missed our pass mark on 15 acceptors, whose depths were 0.20 eV from measured ones on average (75% of the mean depth), and mostly too large. Formation energies were checked only for 8 interstitial 3d metals in Si, and were 0.43 eV (16%) from measured ones on average, and mostly too low.", "formation_energies": "They are VASP's, all lowered by 0.15 eV, which is our DFT code's difference from it on single points at a charge of +1, each with its own elements. That is because VASP's PAW files here are lighter. At a charge of +5 the shifted energy still lies about 0.11 eV above our DFT code's."}, "values": {"host_band_gap_in_HSE06_eV": 6.25, "stable_charges": [5, 4, 3, 1, 0, -1], "further_charges_may_be_stable": true, "transition_levels": [{"charges": "+5/+4", "above_valence_band_eV": 2.13, "below_conduction_band_eV": 4.13}, {"charges": "+4/+3", "above_valence_band_eV": 2.34, "below_conduction_band_eV": 3.92}, {"charges": "+3/+1", "above_valence_band_eV": 2.97, "below_conduction_band_eV": 3.28}, {"charges": "+1/0", "above_valence_band_eV": 3.57, "below_conduction_band_eV": 2.68}, {"charges": "0/-1", "above_valence_band_eV": 4.04, "below_conduction_band_eV": 2.22}], "formation_energy_with_fermi_level_at_valence_band_top_eV": {"+7": -8.04, "+5": -8.23, "+4": -6.11, "+3": -3.77, "+2": -0.51, "+1": 2.18, "0": 5.75, "-1": 9.79}, "formation_energy_with_fermi_level_in_mid_gap_eV": 5.31, "growth_for_these_energies": {"favours_the_defect": "most", "chemical_potentials_from_elements_at_0_K_eV": {"As": 0.0, "O": -4.3}, "in_equilibrium_with": ["elemental As", "solid YAs from the Materials Project", "solid Al₂O₃ from the Materials Project"]}, "unpaired_electrons": {"+5": 0, "+4": 1, "+3": 0, "+1": 0, "0": 1, "-1": 0}, "capture_of_a_carrier": {"charge_before": -1, "captures": "hole", "zero_phonon_line_eV": 4.04, "relaxation_energy_eV": 1.01, "mean_phonon_energy_meV": 65, "huang_rhys_factor": 15.7, "classical_barrier_to_nonradiative_capture_eV": 2.25, "emission_peak_if_radiative_eV": 3.02, "emission_width_at_300_K_eV": 0.65}}, "bader_charges": {"method": "Bader's partition of r²SCAN's density in our DFT code, on VASP's structures and spins, in units of e. They are usually much smaller than formal charges.", "by_the_cell's_charge": {"+5": {"guest": 1.65, "atom_that_it_replaces": -1.64, "nearest_neighbours": [{"element": "O", "count": 3, "mean_charge": -1.43, "in_the_perfect_crystal": -1.64}]}, "+4": {"guest": 1.03, "atom_that_it_replaces": -1.64, "nearest_neighbours": [{"element": "O", "count": 2, "mean_charge": -1.45, "in_the_perfect_crystal": -1.64}]}, "+3": {"guest": 0.45, "atom_that_it_replaces": -1.64, "nearest_neighbours": [{"element": "O", "count": 2, "mean_charge": -1.48, "in_the_perfect_crystal": -1.64}]}, "+1": {"guest": -0.85, "atom_that_it_replaces": -1.64, "nearest_neighbours": [{"element": "Al", "count": 2, "mean_charge": 2.54, "in_the_perfect_crystal": 2.59}, {"element": "O", "count": 1, "mean_charge": -1.47, "in_the_perfect_crystal": -1.64}]}, "0": {"guest": -1.39, "atom_that_it_replaces": -1.64, "nearest_neighbours": [{"element": "Y", "count": 2, "mean_charge": 2.16, "in_the_perfect_crystal": 2.25}, {"element": "Al", "count": 2, "mean_charge": 2.54, "in_the_perfect_crystal": 2.59}, {"element": "O", "count": 1, "mean_charge": -1.59, "in_the_perfect_crystal": -1.64}]}, "−1": {"guest": -1.95, "atom_that_it_replaces": -1.64, "nearest_neighbours": [{"element": "Y", "count": 2, "mean_charge": 2.13, "in_the_perfect_crystal": 2.25}, {"element": "Al", "count": 2, "mean_charge": 2.53, "in_the_perfect_crystal": 2.59}]}}}, "second_code": {"method": "Our DFT code repeated the stable states in r²SCAN as single points on VASP's structures and spins, with its own PAW files and its own energies of the elements. It then searched each for a lower electronic state, with the spin free and the atoms held. The structures, the band edges, any change in a larger supercell and any hydrogen-like estimate are taken from the first calculation, so those aren't checked.", "levels_above_valence_band": {"(+5/+4)": {"VASP_eV": 2.13, "dft_eV": 2.19, "difference_as_percent_of_the_gap": 1.0}, "(+4/+3)": {"VASP_eV": 2.34, "dft_eV": 2.36, "difference_as_percent_of_the_gap": 0.4}, "(+3/+1)": {"VASP_eV": 2.97, "dft_eV": 2.99, "difference_as_percent_of_the_gap": 0.2}, "(+1/0)": {"VASP_eV": 3.57, "dft_eV": 3.58, "difference_as_percent_of_the_gap": 0.2}, "(0/−1)": {"VASP_eV": 4.04, "dft_eV": 4.01, "difference_as_percent_of_the_gap": -0.4}}, "formation_energy_from_the_elements_in_mid_gap": {"VASP_eV": 9.76, "dft_eV": 9.6, "difference_as_percent": -1.6}, "search_by_charge": {"+5": "It found no state more than 0.05 eV lower.", "+4": "It found no state more than 0.05 eV lower.", "+3": "It found no state more than 0.05 eV lower.", "+1": "It found no state more than 0.05 eV lower.", "0": "It found no state more than 0.05 eV lower.", "−1": "It found no state more than 0.05 eV lower."}}, "g0w0": {"method": "Our DFT code ran G₀W₀ from r²SCAN, without spin–orbit coupling, on the host's own cell, with a k-mesh of 2×2×2, and on the defect's closed shells, with the supercell's 80 sites and one k-point. A closed shell's quasiparticle gives the level with the atoms held, and our own code corrects that for the cell's size, taking its charge as a point. VASP's energy of the relaxation that follows is added where an electron leaves, and subtracted where one arrives. A level that takes several electrons at once is the mean of its steps. These levels weren't converged in the cell's size or checked against measurements, and a d or f level can depend strongly on the functional from which G₀W₀ starts.", "host's_gap_eV": 7.38, "levels": {"(+5/+4)": {"r²SCAN's_level_as_percent_of_HSE06's_gap": 34, "G₀W₀'s_level_above_its_valence_band_eV": 2.62, "as_percent_of_its_gap": 36, "steps": [{"from_charge": 5, "to_charge": 4, "G₀W₀'s_level_with_the_atoms_held_eV": 4.4, "change_in_a_larger_supercell_eV": 0.17}]}, "(+4/+3)": {"r²SCAN's_level_as_percent_of_HSE06's_gap": 37, "G₀W₀'s_level_above_its_valence_band_eV": 2.67, "as_percent_of_its_gap": 36, "steps": [{"from_charge": 3, "to_charge": 4, "G₀W₀'s_level_with_the_atoms_held_eV": 1.53, "change_in_a_larger_supercell_eV": -0.01}]}, "(+3/+1)": {"r²SCAN's_level_as_percent_of_HSE06's_gap": 48, "G₀W₀'s_level_above_its_valence_band_eV": 3.47, "as_percent_of_its_gap": 47, "steps": [{"from_charge": 3, "to_charge": 2, "G₀W₀'s_level_with_the_atoms_held_eV": 5.92, "change_in_a_larger_supercell_eV": -0.02}, {"from_charge": 1, "to_charge": 2, "G₀W₀'s_level_with_the_atoms_held_eV": 2.01, "r²SCAN's_relaxation_energy_eV": 1.09}]}, "(+1/0)": {"r²SCAN's_level_as_percent_of_HSE06's_gap": 57, "G₀W₀'s_level_above_its_valence_band_eV": 4.16, "as_percent_of_its_gap": 56, "steps": [{"from_charge": 1, "to_charge": 0, "G₀W₀'s_level_with_the_atoms_held_eV": 5.89, "r²SCAN's_relaxation_energy_eV": 1.73, "change_in_a_larger_supercell_eV": -0.01}]}, "(0/−1)": {"r²SCAN's_level_as_percent_of_HSE06's_gap": 65, "G₀W₀'s_level_above_its_valence_band_eV": 4.56, "as_percent_of_its_gap": 62, "steps": [{"from_charge": -1, "to_charge": 0, "G₀W₀'s_level_with_the_atoms_held_eV": 3.61, "r²SCAN's_relaxation_energy_eV": 1.01, "change_in_a_larger_supercell_eV": -0.06}]}}}}, "HSE06": {"method": {"name": "HSE06 supercell at one k-point, with the atoms relaxed from where r²SCAN left them after a search in PBEsol, and corrected for its size, with r²SCAN's changes of energy in a larger supercell of 160 atoms", "program": "Our DFT code, after the semilocal runs in VASP 6.6.1, with our own scripts for the search, the relaxations and the size correction", "known_error": "As it's run here, 22 levels of single acceptors were 0.12 eV from measured ones on average, or 29% of their mean depth. It gave no value for 2 more, which may be the harder ones. The tests of the method as it's run here weren't blind: the calculation, and our rules for which values count, were refined after results on those cases had been seen, though nothing was fitted to them."}, "values": {"host_band_gap_eV": 6.28, "stable_charges": [7, 5, 3, 1, 0, -1], "further_charges_may_be_stable": true, "transition_levels": [{"charges": "+7/+5", "above_valence_band_eV": 0.12, "below_conduction_band_eV": 6.17}, {"charges": "+5/+3", "above_valence_band_eV": 2.29, "below_conduction_band_eV": 4.0}, {"charges": "+3/+1", "above_valence_band_eV": 3.0, "below_conduction_band_eV": 3.28}, {"charges": "+1/0", "above_valence_band_eV": 3.65, "below_conduction_band_eV": 2.63}, {"charges": "0/-1", "above_valence_band_eV": 3.94, "below_conduction_band_eV": 2.35}], "capture_of_a_carrier": {"charge_before": -1, "captures": "hole", "zero_phonon_line_eV": 3.94, "relaxation_energy_eV": 1.09, "mean_phonon_energy_meV": 65, "huang_rhys_factor": 16.7, "emission_peak_if_radiative_eV": 2.84, "emission_width_at_300_K_eV": 0.68}}}, "DD-RSH-CAM": {"method": {"name": "DD-RSH-CAM supercell at one k-point, with the atoms relaxed from where r²SCAN left them after a search in PBEsol, and corrected for its size, with r²SCAN's changes of energy in a larger supercell of 160 atoms", "program": "Our DFT code, after the semilocal runs in VASP 6.6.1, with our own scripts for the search, the relaxations and the size correction", "known_error": "As it's run here, 20 levels of single acceptors were 0.53 eV from measured ones on average, or 122% of their mean depth, and mostly too deep. We count that as a miss. It gave no value for 4 more, which may be the harder ones. The tests of the method as it's run here weren't blind: the calculation, and our rules for which values count, were refined after results on those cases had been seen, though nothing was fitted to them."}, "values": {"host_band_gap_eV": 8.08, "stable_charges": [7, 5, 3, 1, 0, -1], "further_charges_may_be_stable": true, "transition_levels": [{"charges": "+7/+5", "above_valence_band_eV": 1.61, "below_conduction_band_eV": 6.47}, {"charges": "+5/+3", "above_valence_band_eV": 3.52, "below_conduction_band_eV": 4.56}, {"charges": "+3/+1", "above_valence_band_eV": 4.21, "below_conduction_band_eV": 3.87}, {"charges": "+1/0", "above_valence_band_eV": 4.82, "below_conduction_band_eV": 3.26}, {"charges": "0/-1", "above_valence_band_eV": 5.09, "below_conduction_band_eV": 2.99}], "capture_of_a_carrier": {"charge_before": -1, "captures": "hole", "zero_phonon_line_eV": 5.09, "relaxation_energy_eV": 1.06, "mean_phonon_energy_meV": 68, "huang_rhys_factor": 15.7, "classical_barrier_to_nonradiative_capture_eV": 3.81, "emission_peak_if_radiative_eV": 4.03, "emission_width_at_300_K_eV": 0.68}}}}, "formation_energy_from_the_elements_in_mid_gap": {"about": "The guest comes from its element at 0 K, and any atom that it replaces returns to its own, so no compound limits their chemical potentials. The Fermi level is in the middle of HSE06's gap, and each method has its own lowest charge there. The elements have r²SCAN's structures and magnetic orders in each method, but for weak moments and moves worth under 0.05 eV, and any change that r²SCAN found in a larger supercell is added in each. Unless it's noted otherwise, the r²SCAN and rev-vdW-DF2 values are VASP's, shifted by our DFT code's difference from it on single points in r²SCAN. The HSE06 value comes from the same code and supercells as its levels, with no dispersion forces. The rev-vdW-DF2 value comes from single points in VASP on r²SCAN's structures and spins, at each charge within 0.5 eV of the lowest in r²SCAN. HSE06's and rev-vdW-DF2's formation energies haven't been checked against measurements.", "r²SCAN": {"program": "VASP, shifted towards our DFT code", "charge": 1, "energy_eV": 9.6}, "HSE06": {"program": "our DFT code", "charge": 1, "energy_eV": 9.31, "by_charge_with_fermi_level_at_valence_band_top_eV": {"+7": -4.65, "+5": -4.41, "+3": 0.16, "+1": 6.17, "0": 9.82, "−1": 13.76}}, "rev-vdW-DF2": {"program": "VASP, shifted towards our DFT code", "charge": 1, "energy_eV": 9.4}, "agreement": {"on_the_sign": "they agree", "spread_eV": 0.29, "spread_as_percent_of_the_mean_size": 3}}, "explaining_quantities": {"about": "These are for the first supercell, and the charges that came out stable, except those whose energy is only an estimate. Each functional relaxes from the last one's structure, and stops once it's predicted to gain under 8 meV more (16 in r²SCAN, after its first step), so distances may be a few hundredths of an Å off its own minimum, or still the last one's. One k-point can split bonds that should be equal, by as much as 6% for a soft centre in a narrow gap, and so a splitting of that size doesn't show a real distortion. A guest's move off its site may be false too. Orbitals are Kohn–Sham ones at the supercell's one k-point, which misses the band edges, and count from that functional's own valence-band top with no correction for the cell's charge, so they aren't transition levels. The nearest atoms needn't all be bonded.", "host_band_edges_on_r²SCAN's_structure_with_the_mean_potentials_aligned": {"r²SCAN": {"valence_band_top_eV": 0.0, "conduction_band_bottom_eV": 5.12}, "HSE06": {"valence_band_top_eV": -0.83, "conduction_band_bottom_eV": 5.42}}, "host_static_permittivity_in_r²SCAN_principal_values": [11.2, 11.2, 11.2], "r²SCAN": {"moments_and_shares": "within VASP's atomic spheres", "by_charge": {"+5": {"nearest_atoms_Å": {"O": [1.82, 1.87]}, "guest_off_its_site_Å": 1.24, "largest_move_of_a_host_atom_Å": 1.55, "the_cell's_moment_μB": 0, "highest_filled_orbital": {"eV": -0.09, "percent_on_the_guest": 0}, "lowest_empty_orbital": {"eV": 3.77, "percent_on_the_guest": 46}}, "+4": {"nearest_atoms_Å": {"O": [2.27]}, "guest_off_its_site_Å": 1.31, "largest_move_of_a_host_atom_Å": 1.58, "the_cell's_moment_μB": 1, "moment_on_the_guest_μB": 0.34, "highest_filled_orbital": {"eV": 1.73, "percent_on_the_guest": 43}, "lowest_empty_orbital": {"eV": 3.09, "percent_on_the_guest": 46}}, "+3": {"nearest_atoms_Å": {"O": [1.97, 2.4]}, "guest_off_its_site_Å": 1.34, "largest_move_of_a_host_atom_Å": 1.56, "the_cell's_moment_μB": 0, "highest_filled_orbital": {"eV": 2.14, "percent_on_the_guest": 43}, "lowest_empty_orbital": {"eV": 4.68, "percent_on_the_guest": 39}}, "+1": {"nearest_atoms_Å": {"O": [1.96], "Al": [2.24, 2.37]}, "guest_off_its_site_Å": 0.64, "largest_move_of_a_host_atom_Å": 0.53, "the_cell's_moment_μB": 0, "highest_filled_orbital": {"eV": 2.0, "percent_on_the_guest": 46}, "lowest_empty_orbital": {"eV": 3.95, "percent_on_the_guest": 33}}, "0": {"nearest_atoms_Å": {"Al": [2.21, 2.3], "O": [2.56], "Y": [2.6, 2.69]}, "guest_off_its_site_Å": 0.41, "largest_move_of_a_host_atom_Å": 0.51, "the_cell's_moment_μB": 1, "moment_on_the_guest_μB": 0.35, "highest_filled_orbital": {"eV": 2.24, "percent_on_the_guest": 46}, "lowest_empty_orbital": {"eV": 3.4, "percent_on_the_guest": 42}}, "-1": {"nearest_atoms_Å": {"Al": [2.17, 2.26], "Y": [2.6, 2.7]}, "guest_off_its_site_Å": 0.42, "largest_move_of_a_host_atom_Å": 0.45, "the_cell's_moment_μB": 0, "highest_filled_orbital": {"eV": 2.84, "percent_on_the_guest": 42}, "lowest_empty_orbital": {"eV": 5.39, "percent_on_the_guest": 1}}}}, "HSE06": {"moments_and_shares": "Hirshfeld's and Voronoi's, in our DFT code", "nearest_atoms_of_the_replaced_atom_Å": {"Al": [1.93]}, "by_charge": {"+7": {"nearest_atoms_Å": {"O": [1.74, 1.76, 1.86]}, "guest_off_its_site_Å": 2.03, "largest_move_of_a_host_atom_Å": 1.76, "the_cell's_moment_μB": 0, "highest_filled_orbital": {"eV": -0.08, "percent_on_the_guest": 0}, "lowest_empty_orbital": {"eV": 5.78, "percent_on_the_guest": 12}}, "+5": {"guest_off_its_site_Å": 1.25, "largest_move_of_a_host_atom_Å": 1.55, "the_cell's_moment_μB": 0, "highest_filled_orbital": {"eV": -0.09, "percent_on_the_guest": 1}, "lowest_empty_orbital": {"eV": 5.17, "percent_on_the_guest": 42}}, "+3": {"guest_off_its_site_Å": 1.37, "largest_move_of_a_host_atom_Å": 1.56, "the_cell's_moment_μB": 0, "highest_filled_orbital": {"eV": 2.53, "percent_on_the_guest": 46}, "lowest_empty_orbital": {"eV": 5.98, "percent_on_the_guest": 38}}, "+1": {"nearest_atoms_Å": {"Al": [2.25, 2.38]}, "guest_off_its_site_Å": 0.67, "largest_move_of_a_host_atom_Å": 0.55, "the_cell's_moment_μB": 0, "highest_filled_orbital": {"eV": 2.45, "percent_on_the_guest": 51}, "lowest_empty_orbital": {"eV": 5.34, "percent_on_the_guest": 36}}, "0": {"nearest_atoms_Å": {"Al": [2.21, 2.31], "O": [2.54], "Y": [2.61, 2.74]}, "guest_off_its_site_Å": 0.44, "largest_move_of_a_host_atom_Å": 0.52, "the_cell's_moment_μB": 1, "moment_on_the_guest_μB": 0.51, "highest_filled_orbital": {"eV": 2.66, "percent_on_the_guest": 51}, "lowest_empty_orbital": {"eV": 4.53, "percent_on_the_guest": 49}}, "-1": {"nearest_atoms_Å": {"Al": [2.17, 2.27], "Y": [2.58, 2.69]}, "guest_off_its_site_Å": 0.42, "largest_move_of_a_host_atom_Å": 0.45, "the_cell's_moment_μB": 0, "highest_filled_orbital": {"eV": 3.16, "percent_on_the_guest": 50}, "lowest_empty_orbital": {"eV": 6.54, "percent_on_the_guest": 2}}}}, "DD-RSH-CAM": {"moments_and_shares": "Hirshfeld's and Voronoi's, in our DFT code", "nearest_atoms_of_the_replaced_atom_Å": {"Al": [1.76]}, "by_charge": {"+7": {"nearest_atoms_Å": {"O": [1.71, 1.74, 1.75]}, "guest_off_its_site_Å": 2.0, "largest_move_of_a_host_atom_Å": 1.75, "the_cell's_moment_μB": 0, "highest_filled_orbital": {"eV": -0.08, "percent_on_the_guest": 0}, "lowest_empty_orbital": {"eV": 7.68, "percent_on_the_guest": 4}}, "+5": {"guest_off_its_site_Å": 1.3, "largest_move_of_a_host_atom_Å": 1.51, "the_cell's_moment_μB": 0, "highest_filled_orbital": {"eV": 0.0, "percent_on_the_guest": 18}, "lowest_empty_orbital": {"eV": 7.29, "percent_on_the_guest": 40}}, "+3": {"nearest_atoms_Å": {"O": [1.87]}, "guest_off_its_site_Å": 1.41, "largest_move_of_a_host_atom_Å": 1.59, "the_cell's_moment_μB": 0, "highest_filled_orbital": {"eV": 3.11, "percent_on_the_guest": 49}, "lowest_empty_orbital": {"eV": 7.9, "percent_on_the_guest": 36}}, "+1": {"nearest_atoms_Å": {"O": [1.9], "Al": [2.26]}, "guest_off_its_site_Å": 0.68, "largest_move_of_a_host_atom_Å": 0.54, "the_cell's_moment_μB": 0, "highest_filled_orbital": {"eV": 3.02, "percent_on_the_guest": 53}, "lowest_empty_orbital": {"eV": 7.27, "percent_on_the_guest": 35}}, "0": {"nearest_atoms_Å": {"Al": [2.22, 2.31], "O": [2.59], "Y": [2.64, 2.74]}, "guest_off_its_site_Å": 0.42, "largest_move_of_a_host_atom_Å": 0.52, "the_cell's_moment_μB": 1, "moment_on_the_guest_μB": 0.53, "highest_filled_orbital": {"eV": 3.2, "percent_on_the_guest": 53}, "lowest_empty_orbital": {"eV": 6.32, "percent_on_the_guest": 50}}, "-1": {"nearest_atoms_Å": {"Al": [2.19, 2.27], "Y": [2.6, 2.72]}, "guest_off_its_site_Å": 0.43, "largest_move_of_a_host_atom_Å": 0.45, "the_cell's_moment_μB": 0, "highest_filled_orbital": {"eV": 3.75, "percent_on_the_guest": 52}, "lowest_empty_orbital": {"eV": 8.34, "percent_on_the_guest": 2}}}}}, "structure": {"host": {"relaxed_in": "r²SCAN", "relaxed_by": "our DFT code", "cell": {"a": 12.01}, "sites": [["Y", "24c", 0.125, 0, 0.25], ["Al", "16a", 0, 0, 0], ["Al", "24d", 0.375, 0, 0.25], ["O", "96h", 0.0307, 0.0504, 0.649]], "starting_structure": "a measured one from the Crystallography Open Database"}, "defect_in_r²SCAN": {"supercell_vectors_Å": [[6.005, 6.005, -6.005], [6.005, 6.005, 6.005], [6.005, -6.005, -6.005]], "the_16_nearest_atoms_from_the_guest_by_charge_Å": {"+5": [["O", 0.91, 0.42, 1.49], ["O", 0.95, -1.55, 0.18], ["O", 0.81, 1.46, -0.85], ["Al", 0.46, -1.37, 2.08], ["O", -1.25, -1.33, 1.94], ["O", 0.23, -0.38, -2.82], ["Al", 1.53, 0.71, -2.34], ["Al", 1.53, 2.43, 0.87], ["Al", -1.62, -0.78, -2.48], ["Y", -1.65, 2.51, -0.73], ["O", -0.29, 2.88, 1.08], ["O", -0.94, -2.41, -1.84], ["O", 2.73, -0.37, -1.67], ["Y", -3.06, -0.76, 0.78], ["Y", 3.11, -0.65, 0.67], ["O", -2.68, 1.6, 1.09]], "+4": [["O", 0.82, 0.58, 1.55], ["O", 0.88, -1.62, 0.56], ["O", 0.67, 2.02, -0.8], ["Al", 0.3, -1.17, 2.27], ["Al", 1.36, 0.99, -2.13], ["O", 0.12, -0.13, -2.77], ["O", -1.42, -1.17, 2.18], ["O", -1.02, -2.16, -1.66], ["Al", -1.73, -0.53, -2.33], ["O", 2.58, -0.13, -1.49], ["Y", 2.97, -0.45, 0.87], ["Al", 1.37, 2.66, 0.95], ["Y", -1.69, 2.72, -0.55], ["Y", 1.45, -1.99, -2.23], ["Y", -3.15, -0.52, 0.94], ["O", -0.42, 3.15, 1.29]], "+3": [["O", 0.78, 0.6, 1.65], ["O", 0.83, -1.64, 0.7], ["O", 0.62, 2.19, -0.75], ["Al", 1.29, 1.01, -1.97], ["Al", 0.22, -1.14, 2.34], ["O", 0.07, -0.07, -2.76], ["O", -1.05, -2.13, -1.58], ["Al", -1.76, -0.49, -2.24], ["O", -1.5, -1.18, 2.32], ["O", 2.62, -0.08, -1.48], ["Y", 2.89, -0.41, 0.92], ["Al", 1.32, 2.68, 1.02], ["Y", 1.4, -1.93, -2.13], ["Y", -1.71, 2.73, -0.47], ["Y", -3.15, -0.47, 1.01], ["O", -2.21, 1.33, -2.29]], "+1": [["O", 1.36, 1.33, -0.45], ["Al", 0.86, -1.17, 1.71], ["Al", -0.92, -0.97, -1.95], ["Y", -1.18, 2.31, -0.24], ["O", 0.94, -0.64, -2.58], ["O", -1.58, 0.87, -2.19], ["Al", 2.14, 0.43, -1.84], ["O", 1.93, 0.19, 2.11], ["Y", -2.4, -0.94, 1.33], ["O", 1.86, -2.27, 0.79], ["O", -0.29, -2.75, -1.41], ["O", 0.31, 2.64, 1.61], ["O", -0.56, -1.68, 2.56], ["O", -2.19, 1.44, 1.69], ["O", -2.62, -1.31, -1.12], ["Al", 2.11, 2.0, 1.37]], "0": [["Al", 1.02, -1.06, 1.64], ["Al", -0.75, -0.88, -1.99], ["O", 1.8, 1.74, -0.55], ["Y", -0.92, 2.41, -0.29], ["Y", -2.19, -0.84, 1.31], ["O", -1.4, 0.98, -2.25], ["O", 1.14, -0.49, -2.59], ["O", 2.11, 0.29, 2.04], ["Al", 2.32, 0.61, -1.82], ["O", -2.47, -1.23, -1.22], ["O", -1.99, 1.59, 1.66], ["O", -0.09, -2.66, -1.48], ["O", -0.34, -1.59, 2.58], ["O", 2.05, -2.15, 0.74], ["O", 0.51, 2.77, 1.57], ["Al", 2.31, 2.13, 1.25]], "-1": [["Al", 0.96, -1.0, 1.66], ["Al", -0.83, -0.87, -1.92], ["Y", -0.92, 2.42, -0.23], ["Y", -2.19, -0.81, 1.35], ["O", 1.95, 1.93, -0.49], ["O", -1.45, 1.0, -2.22], ["Al", 2.2, 0.65, -1.68], ["O", 1.13, -0.48, -2.58], ["O", 2.08, 0.32, 2.11], ["O", -0.12, -2.66, -1.43], ["O", 2.02, -2.13, 0.82], ["O", -2.55, -1.22, -1.19], ["O", -2.01, 1.62, 1.72], ["O", -0.35, -1.56, 2.66], ["O", 0.49, 2.81, 1.64], ["Al", 2.3, 2.19, 1.3]]}}}, "notes": {"on all the methods": ["Charges from +7 to −1 were calculated, in a supercell of 80 atoms whose images lie 10.4 Å apart. There, at one mean-value k-point, away from Γ, VASP relaxed 175 defect structures with PBEsol, and then, with r²SCAN, the best at each charge that the defect held. A relaxation stops, often at its first step in the second functional, once it is predicted to gain under 4 meV more in the first or 8 meV in the second (16 after its first step), and that gain is counted. One that runs out of steps may have up to 50 meV left. The size correction (after Kumagai and Oba) uses a static permittivity of 11.2. Of the structures in PBEsol, 80 began from random distortions, at charges of +7, +5, +4, +3, +2, +1, 0 and −1, and ten of these came to no usable end. Where PBEsol left other forms near the best there, the lowest few were relaxed in r²SCAN too. Last, 16 in PBEsol began from the best structure of a nearby charge. That stage found no clearly lower state that is counted. Since the first supercell's size can decide between close structures, two more of them, at a charge of +4, were relaxed in r²SCAN in a larger one too. No clearly lower state came of that.", "Only the nearest neighbours are listed, so longer bonds may be left out.", "Every value leaves out spin–orbit coupling, which in r²SCAN hardly changes the host's gap.", "The host was relaxed with its symmetry kept. On a coarser k-mesh that both codes took, VASP's gap with the supercell's PAW files differs from our DFT code's in HSE06 by +0.012 eV (+0.2%).", "DD-RSH-CAM's share of exact exchange comes from the electronic permittivity in r²SCAN, and wasn't made self-consistent. Fitted to the screening in the random-phase approximation on r²SCAN's bands, its inverse range is 1.45 Å⁻¹.", "The search can still miss a lower structure. In 91 settled defects of a random sample, twelve further random starting structures at each charge that they held lowered the least energy at some Fermi level by over 0.1 eV in 11, in r²SCAN's first supercell. The median of those falls was 0.4 eV (17% of the gap), and the largest 1.9 eV. Counting unstable charges too, 27 of 424 states fell by over 0.1 eV. This record's values include no such further random structures.", "To scale any error here, 0.1 eV is 1.6% of this crystal's gap in HSE06. The tests and other runs of ours that the methods' notes cite mostly used earlier builds of the programs."], "on r²SCAN": ["Aligned by the mean electrostatic potential, HSE06's valence-band top lies 0.83 eV below r²SCAN's, and its conduction-band bottom 0.31 eV above r²SCAN's, whose gap is 5.12 eV with the supercell's settings. Unless it is said below, a deep level stays put while those edges move, so its depth changes by that edge's shift.", "With r²SCAN, VASP also relaxed the states that are stable or nearly so in a larger supercell, of 160 atoms whose images lie 12.0 Å apart, and corrected them likewise. That changed their energies by −0.27 eV at +7, −0.22 eV at +5, −0.06 eV at +4, −0.07 eV at +3, −0.09 eV at +2, −0.09 eV at +1, −0.10 eV at 0 and −0.16 eV at −1. The results include those changes, while the structures and the relaxation that follows a capture are the first cell's. Any other charge takes the change of the nearest one that was repeated. Counting from the valence-band top, the first cell alone gave (+5/+4) at 1.96 eV; (+4/+3) at 2.35 eV; (+3/+1) at 2.98 eV; (+1/0) at 3.58 eV; (0/−1) at 4.10 eV. A still larger cell might move (+5/+4) by up to as much again, either way.", "The level (+3/+1) takes more than one electron at once (negative U), and there the charge +2 lies 0.28 eV higher.", "At a charge of −1 the defect can capture a hole from the valence-band top, which frees 4.04 eV. The atoms then move, by 1.8 amu^½ Å in mass-weighted distance, and give 1.01 eV to phonons, so the emission peaks at 3.02 eV. Of that relaxation, 0.41 eV is the correction for the cell's size, mostly for the ions' polarisation beyond it. The motion and its forces are only those within the cell. By the forces that set off that motion, the phonons' mean energy is 65 meV, and so the Huang–Rhys factor is 16. That makes the band 0.60 eV wide at half its height in the cold, and 0.65 eV at 300 K. The two states' parabolas cross 2.3 eV up, which is the classical barrier to capture without light. Any error in HSE06's gap passes into these energies. Stiff modes rule the phonons' mean energy, so the Huang–Rhys factor is a lower bound. The hole is taken from its band's edge, though by this method it first traps itself in this crystal, by 0.66 eV, which would lower the zero-phonon line by as much. In our tests of an earlier version of this method in GaN, emission peaks were 0.15 to 0.9 eV too low, or 4 to 26% of its gap.", "At a charge of +5 the correction for the cell's size is 4.7 eV. It takes the charge as a point, and hasn't been tested here at so high a charge, so what rests on that state is less sure than usual.", "With the Fermi level at the valence-band top, the formation energy is −5.81 eV at a charge of +6. By these runs that charge is never stable, and in a larger cell the defect may not keep it.", "O₂ is taken as no richer than at 1000 K and 1 bar, and all else is at 0 K. With the Fermi level less than 1.65 eV above the valence-band top its energy is below zero, so it would form until it had pushed the Fermi level back.", "The size correction reaches 8.5 eV in the first supercell, so the energy at a charge of +7, +5, +4 and +3 is less sure. The charge +4 is stable by only 0.11 eV, which is within this method's error, so it may not be stable at all. Its structure at a charge of +5 isn't described here, and may differ by bonds that are broken or made. HSE06 often makes so wide a gap too narrow, by a few tenths of an eV or, in the widest, by over 2 eV, so levels may lie further from one edge or both than is given, and one just inside the true gap may be missed. The edges' error also passes into the formation energies of charged states, and of those with a shallow or localised carrier.", "The chemical potentials rest on energies at 0 K in r²SCAN, by our DFT code, of the elements, the host and any competing phases, each relaxed within its symmetry and searched for lower magnetic states in small cells. Those phases were picked from lists of known and predicted crystals by earlier calculations and learned potentials' estimates, so one may have been missed. Unmeasured cells that seem to be only the host with a little of the guest weren't counted.", "No stable state was found at +7, but the search can miss the new bonds by which this As would give up its last two electrons. So a level may be missing, and the formation energy too high."], "on HSE06": ["Our DFT code then relaxed the perfect cell and nine of the defect's structures in HSE06, on the same lattice. The perfect cell's atoms moved by up to 0.01 Å, which gained 0.02 eV, and the defect's structures were given the same moves beforehand. The valence-band top and the gap of 6.28 eV are HSE06's by our DFT code for the crystal's own cell, whose atoms were relaxed likewise, but on a k-mesh and with its symmetry kept. That widened the gap by 0.03 eV.", "At each structure's end our DFT code searched for a lower electronic state, with the net spin free. The atoms were held in that search, so it can miss a state that is lower only once they have moved. For the states that count it found none more than 0.03 eV lower.", "With r²SCAN, VASP also relaxed the states that are stable or nearly so in a larger supercell, of 160 atoms whose images lie 12.0 Å apart, and corrected them likewise. That changed their energies by −0.27 eV at +7, −0.22 eV at +5, −0.06 eV at +4, −0.07 eV at +3, −0.09 eV at +2, −0.09 eV at +1, −0.10 eV at 0 and −0.16 eV at −1. HSE06 wasn't run in that cell, and its energies at those charges are given the same changes. A still larger cell might move a level by up to as much again, either way. Any other charge takes the change of the nearest one that was repeated.", "As the Fermi level rises through the gap, the defect's charge goes from +7 to +5, then +3, then +1, then 0, then −1. (+7/+5) lies 0.12 eV above the valence-band top and 6.17 eV below the conduction-band bottom. It takes more than one electron at once (negative U), and there the charge +6 lies 2.25 eV higher. (+5/+3) lies 2.29 eV above the valence-band top and 4.00 eV below the conduction-band bottom. It takes more than one electron at once, but there the charge +4 lies 0.01 eV higher, so near that a negative U isn't shown. (+3/+1) lies 3.00 eV above the valence-band top and 3.28 eV below the conduction-band bottom. It takes more than one electron at once (negative U), and there the charge +2 lies 0.39 eV higher. (+1/0) lies 3.65 eV above the valence-band top and 2.63 eV below the conduction-band bottom. (0/−1) lies 3.94 eV above the valence-band top and 2.35 eV below the conduction-band bottom.", "Counting from the valence-band top, the study from r²SCAN's energies, in HSE06's gap of 6.25 eV on r²SCAN's structure, has (+5/+4) at 2.13 eV; (+4/+3) at 2.34 eV; (+3/+1) at 2.97 eV; (+1/0) at 3.57 eV; (0/−1) at 4.04 eV.", "The defect's own relaxation in HSE06 gained 0.04 eV at +7, 0.05 eV at +6, 0.04 eV at +5, 0.03 eV at +4, 0.04 eV at +3, 0.03 eV at +2, 0.03 eV at +1, 0.03 eV at 0 and 0.01 eV at −1.", "At a charge of −1 the defect can capture a hole from the valence-band top, which frees 3.94 eV. The atoms then move, by 1.9 amu^½ Å in mass-weighted distance, and give 1.09 eV to phonons, so the emission peaks at 2.84 eV. Of that relaxation, 0.42 eV is the correction for the cell's size, mostly for the ions' polarisation beyond it. The motion and its forces are only those within the cell. By the forces that set off that motion, the phonons' mean energy is 65 meV, and so the Huang–Rhys factor is 17. That makes the band 0.63 eV wide at half its height in the cold, and 0.68 eV at 300 K. The two states' parabolas cross 1.9 eV up, which is the classical barrier to capture without light. Any error in HSE06's gap passes into these energies. Stiff modes rule the phonons' mean energy, so the Huang–Rhys factor is a lower bound. This hybrid's light, as it's calculated here, wasn't checked against measurement.", "That near the valence-band top, and at so high a charge, (+7/+5) may not lie in the gap at all, given the error of the correction for the cell's size. At a charge of +7 the correction for the cell's size is 7.2 eV. It takes the charge as a point, and hasn't been tested here at so high a charge, so what rests on that state is less sure than usual.", "In the study in r²SCAN, the last hole at a charge of +7 is bound hardly more deeply, if at all, than one that traps itself in the perfect crystal, which gains 0.66 eV with its self-interaction avoided. So it may belong or pass to the host, and that charge may not be stable. HSE06 often makes so wide a gap too narrow, by a few tenths of an eV or, in the widest, by over 2 eV, so levels may lie further from one edge or both than is given, and one just inside the true gap may be missed."], "on DD-RSH-CAM": ["Our DFT code then relaxed the perfect cell and nine of the defect's structures in DD-RSH-CAM, on the same lattice. The perfect cell's atoms moved by up to 0.02 Å, which gained 0.08 eV, and the defect's structures were given the same moves beforehand. The valence-band top and the gap of 8.08 eV are DD-RSH-CAM's by our DFT code for the crystal's own cell, whose atoms were relaxed likewise, but on a k-mesh and with its symmetry kept. That widened the gap by 0.01 eV. DD-RSH-CAM's share of exact exchange falls from 100% at short range to 29% at long range, which is the inverse of the crystal's electronic permittivity, and is half way between at 0.3 Å.", "At each structure's end our DFT code searched for a lower electronic state, with the net spin free. The atoms were held in that search, so it can miss a state that is lower only once they have moved. For the states that count it found none more than 0.03 eV lower.", "With r²SCAN, VASP also relaxed the states that are stable or nearly so in a larger supercell, of 160 atoms whose images lie 12.0 Å apart, and corrected them likewise. That changed their energies by −0.27 eV at +7, −0.22 eV at +5, −0.06 eV at +4, −0.07 eV at +3, −0.09 eV at +2, −0.09 eV at +1, −0.10 eV at 0 and −0.16 eV at −1. DD-RSH-CAM wasn't run in that cell, and its energies at those charges are given the same changes. A still larger cell might move a level by up to as much again, either way. Any other charge takes the change of the nearest one that was repeated.", "As the Fermi level rises through the gap, the defect's charge goes from +7 to +5, then +3, then +1, then 0, then −1. (+7/+5) lies 1.61 eV above the valence-band top and 6.47 eV below the conduction-band bottom. It takes more than one electron at once (negative U), and there the charge +6 lies 2.24 eV higher. (+5/+3) lies 3.52 eV above the valence-band top and 4.56 eV below the conduction-band bottom. It takes more than one electron at once, but there the charge +4 lies 0.10 eV higher, so near that a negative U isn't shown. (+3/+1) lies 4.21 eV above the valence-band top and 3.87 eV below the conduction-band bottom. It takes more than one electron at once (negative U), and there the charge +2 lies 0.40 eV higher. (+1/0) lies 4.82 eV above the valence-band top and 3.26 eV below the conduction-band bottom. (0/−1) lies 5.09 eV above the valence-band top and 2.99 eV below the conduction-band bottom.", "Counting from the valence-band top, the study from r²SCAN's energies, in HSE06's gap of 6.3 eV, has (+5/+4) at 2.13 eV; (+4/+3) at 2.34 eV; (+3/+1) at 2.97 eV; (+1/0) at 3.57 eV; (0/−1) at 4.04 eV. That puts (+5/+4) 4.13 eV, (+4/+3) 3.92 eV, (+3/+1) 3.28 eV, (+1/0) 2.68 eV and (0/−1) 2.22 eV below HSE06's conduction-band bottom.", "The defect's own relaxation in DD-RSH-CAM gained 0.25 eV at +7, 0.35 eV at +6, 0.22 eV at +5, 0.14 eV at +4, 0.16 eV at +3, 0.11 eV at +2, 0.10 eV at +1, 0.06 eV at 0 and 0.05 eV at −1.", "At a charge of −1 the defect can capture a hole from the valence-band top, which frees 5.09 eV. The atoms then move, by 1.8 amu^½ Å in mass-weighted distance, and give 1.06 eV to phonons, so the emission peaks at 4.03 eV. Of that relaxation, 0.43 eV is the correction for the cell's size, mostly for the ions' polarisation beyond it. The motion and its forces are only those within the cell. By the forces that set off that motion, the phonons' mean energy is 68 meV, and so the Huang–Rhys factor is 16. That makes the band 0.63 eV wide at half its height in the cold, and 0.68 eV at 300 K. The two states' parabolas cross 3.8 eV up, which is the classical barrier to capture without light. Any error in DD-RSH-CAM's gap passes into these energies. Stiff modes rule the phonons' mean energy, so the Huang–Rhys factor is a lower bound. This hybrid's light, as it's calculated here, wasn't checked against measurement.", "At a charge of +7 the correction for the cell's size is 7.3 eV. It takes the charge as a point, and hasn't been tested here at so high a charge, so what rests on that state is less sure than usual.", "In the study in r²SCAN, the last hole at a charge of +7 is bound hardly more deeply, if at all, than one that traps itself in the perfect crystal, which gains 0.66 eV with its self-interaction avoided. So it may belong or pass to the host, and that charge may not be stable. In our tests on oxides of Zn, Cd or main-group metals, DD-RSH-CAM's gap was usually wider than the measured one, in nine of them by 0.7 eV on average. So this gap may be too wide, and levels may lie nearer one edge or both than is given."]}, "run_times": ["HSE06 single point, with a search for lower states, in our DFT code, 2 runs (80 atoms): 205 to 579 s each on 8 vCPUs (AMD EPYC).", "HSE06 relaxation, with a search for lower states, in our DFT code, 10 runs (80 atoms): 130 to 1,807 s each on 8 vCPUs (AMD EPYC, Intel Xeon).", "HSE06 band edges of the host in our DFT code (80 atoms): 66 s on 16 vCPUs (AMD EPYC).", "HSE06 relaxation of the host's own cell in our DFT code (80 atoms): 94 s on 8 vCPUs (AMD EPYC).", "HSE06 band edges of the host in our DFT code (80 atoms): 434 s on 8 vCPUs (Intel Xeon).", "DD-RSH-CAM single point, with a search for lower states, in our DFT code, 2 runs (80 atoms): 325 to 613 s each on 8 vCPUs (AMD EPYC).", "DD-RSH-CAM relaxation, with a search for lower states, in our DFT code, 11 runs (80 atoms): 237 to 4,087 s each on 8 vCPUs (AMD EPYC, Intel Xeon).", "DD-RSH-CAM band edges of the host in our DFT code (80 atoms): 80 s on 16 vCPUs (AMD EPYC).", "DD-RSH-CAM relaxation of the host's own cell in our DFT code (80 atoms): 570 s on 8 vCPUs (Intel Xeon).", "DD-RSH-CAM band edges of the host in our DFT code (80 atoms): 540 s on 8 vCPUs (Intel Xeon).", "HSE06 single point of a reference in our DFT code, 2 runs (2 atoms): 10 to 57 s each on 8 vCPUs (AMD EPYC).", "r²SCAN single point, with a search for lower states, in our DFT code, 7 runs (80 atoms): 51 to 216 s each on 8 vCPUs (Intel Xeon).", "r²SCAN single point of a reference in our DFT code, 2 runs (2 atoms): 6 to 9 s each on 8 vCPUs (AMD EPYC).", "G₀W₀ of the host in our DFT code (80 atoms): 156 s on 16 vCPUs (Intel Xeon).", "G₀W₀ of a doped supercell in our DFT code, 4 runs (80 atoms): 41 to 395 s each on 16 vCPUs (AMD EPYC, Intel Xeon)."]}